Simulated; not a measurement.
{"formula": "NpP2O6F2", "space_group": "C2/m", "property": "orbital make-up of the electronic states", "method": {"name": "r²SCAN+rVV10, with Löwdin's projections of the states", "program": "our DFT code", "known_error": "In our tests on 61 crystals, our DFT code and VASP agreed within 0.05 eV on a centre and 1 point on a share nine times in ten, but another choice of orbitals often changes a share by 10 to 60% of itself, and typically moves a centre by 0.1 eV, or by 0.3 for an early metal's d and 0.7 for a metal's p."}, "notes": ["Our DFT code projects the states on free atoms' orbitals, made orthogonal by Löwdin's method, and our own script averages over energy, so counts and shares are approximate.", "A shell's centre is the mean energy of the middle 80% of its filled states, over all its element's atoms, and its marks are the means around their 10% and 90% points. Its count includes its share of the bonds, so a formally empty shell has one too.", "What a shell has below the lowest energy that is counted, as in the 2s bands of N, O and F, is left out, so its count can be short.", "Energies are from the valence-band top, and states are counted down to −12 eV. A shell may have gaps between its marks, so its centre is a mean and needn't be a level. Weight in a distant band can pull a mark far out, and the centre too.", "In reality the 5f states of Np are much changed by spin–orbit coupling and by correlation, which are left out, so their figures are only a rough guide.", "The shares of the highest filled and the lowest empty state are means over any states that are degenerate with them. Those within 0.3 eV can differ, since a flatter band nearby can outweigh that state.", "The rest of the states lies in shells that aren't named, such as most elements' outer s, or in no orbital, as between the atoms. Most metals' empty p shells aren't projected on, so their neighbours' counts and shares take in part of that weight.", "The d shell of Np is wide enough to take in part of the neighbours' states, so its weight in the filled states can be too high.", "The remaining notes are on the crystal's structure and ground state.", "A partly filled 5f shell has several states in r²SCAN, and a calculation can end in one that is up to 0.1 eV per atom above the lowest, with another gap and another ranking of the magnetic orders. An order of the 5f electrons can distort a crystal far more here than it really does: in our tests it strained a cubic one by 3.5%.", "The ground state's moments on neptunium are the spins alone, without the orbital moments that spin–orbit coupling brings. The real moments on neptunium, and their order, may be quite different, or they may vanish.", "r²SCAN puts the filled 5f levels of neptunium too high and the empty ones too low, so the real gap may be much wider than r²SCAN's, as it was by 1.5 to 2 eV in our tests of three dioxides.", "With spin–orbit coupling a gap in r²SCAN+rVV10 is usually too narrow, so it needn't be nearer the real one than the gap without.", "r²SCAN+rVV10 can choose the wrong magnetic order, or give one to a crystal that really has none."], "structure": {"cell": {"a": 9.867, "b": 5.745, "c": 5.333, "beta": 90.56}, "sites": [["Np", "2a", 0, 0, 0], ["P", "4i", 0.3259, 0, 0.3003], ["O", "4i", 0.173, 0, 0.2721], ["O", "8j", 0.1092, 0.2795, 0.7955], ["F", "4i", 0.3523, 0, 0.5881]], "relaxed_in": "r²SCAN+rVV10", "starting_structure": "a calculated one, made by putting other elements into a structure from the Materials Project or the Crystallography Open Database and relaxing it with the learned potential PET-OMat"}, "values": {"filled_shells": {"Np 6d": {"electrons_per_atom": 1.4, "centre_eV": -5.3, "lower_mark_eV": -8.7, "upper_mark_eV": -2.9}, "Np 5f": {"electrons_per_atom": 3.7, "centre_eV": -0.98, "lower_mark_eV": -4.4, "upper_mark_eV": -0.2}, "P 3p": {"electrons_per_atom": 1.0, "centre_eV": -6.58, "lower_mark_eV": -8.1, "upper_mark_eV": -3.8}, "O 2p": {"electrons_per_atom": 4.9, "centre_eV": -4.03, "lower_mark_eV": -7.4, "upper_mark_eV": -2.1}, "F 2p": {"electrons_per_atom": 5.5, "centre_eV": -6.36, "lower_mark_eV": -9.3, "upper_mark_eV": -4.0}}, "shares_within_0.3_eV_of_the_valence_band_top_percent": {"Np 5f": 82, "O 2p": 16, "the rest": 1}, "shares_within_0.3_eV_of_the_conduction_band_bottom_percent": {"Np 5f": 92, "O 2p": 4, "the rest": 3}, "shares_of_the_highest_filled_state_percent": {"Np 5f": 73, "O 2p": 26, "the rest": 1}, "shares_of_the_lowest_empty_state_percent": {"Np 5f": 92, "O 2p": 2, "the rest": 5}}, "ground_state": {"method": "r²SCAN+rVV10", "program": "our DFT code", "energy_above_hull_meV_per_atom": 0, "magnetic_order": "antiferromagnetic"}, "notes_on_the_results": {"notes": ["The remaining notes are on the crystal's structure and ground state.", "The crystal's relaxation began in space group P-3m1 with 11 atoms in the primitive cell, and didn't keep that symmetry."]}, "run_times": {"this_property": ["Our DFT code, r²SCAN+rVV10 single point with density of states (22 atoms, 75 k-points, 726-point k-mesh for the density of states, spin-polarised): 2.8 min on 16 vCPUs (Intel Xeon)."]}}